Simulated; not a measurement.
{"formula": "HoErCBr2", "space_group": "P3m1", "property": "effective masses", "method": {"name": "r²SCAN+rVV10 without spin–orbit coupling or phonons, as the bare bands' conductivity masses, averaged over each edge's carriers at 300 K", "program": "Our DFT code and BoltzTraP2 26.3.1", "known_error": "We have no test with 4f electrons in the core, and in our tests against HSE06 with spin–orbit coupling, r²SCAN's mean masses were 8% off for the electrons of 12 semiconductors and 13% off for the holes of nine, which were mostly too light."}, "notes": ["A carrier's mass is the harmonic mean over directions.", "The distance to the next band is the least at one k-point, among the states within 0.1 eV of the edge.", "Real 4f levels, which are left out, can lie within the gap, and then take the place of a band edge.", "Spin–orbit coupling splits a degenerate valence top, and can make the holes' density-of-states mass lighter.", "The remaining notes are on the crystal's structure and ground state.", "Ho and Er are calculated as trivalent, with their 4f electrons held in the core, so those moments and levels are left out. Their PAW files are pslibrary's, regenerated with an added f projector that was set by agreement with VASP."], "caution": "The crystal's structure or ground state is in some doubt; see the notes after the results.", "structure": {"cell": {"a": 3.704, "c": 9.667}, "sites": [["Ho", "1a", 0, 0, 0], ["Er", "1b", "1/3", "2/3", 0.2713], ["C", "1c", "2/3", "1/3", 0.1363], ["Br", "1a", 0, 0, 0.4677], ["Br", "1b", "1/3", "2/3", 0.8018]], "relaxed_in": "r²SCAN+rVV10", "starting_structure": "a calculated one from the Open Quantum Materials Database"}, "values": {"electron_mass_mₑ": 0.48, "electron_masses_by_direction_mₑ": {"in the ab plane": 0.35, "along c": 2.4}, "electron_density_of_states_mass_mₑ": 1.5, "effective_density_of_conduction_states_at_300_K_per_cm3": 4.8e+19, "conduction_bottom_at": "M", "distance_to_the_next_conduction_band_eV": 3.45, "hole_mass_mₑ": 1.8, "hole_masses_by_direction_mₑ": {"in the ab plane": 1.2, "along c": 21}, "hole_density_of_states_mass_mₑ": 4.6, "effective_density_of_valence_states_at_300_K_per_cm3": 2.4e+20, "valence_top_at": "Γ", "distance_to_the_next_valence_band_eV": 0.0}, "ground_state": {"method": "r²SCAN+rVV10", "program": "our DFT code", "energy_above_hull_meV_per_atom": 0, "magnetic_order_without_4f_moments": "none"}, "notes_on_the_results": {"notes": ["Two bands meet at the valence top, to within 5 meV.", "The remaining notes are on the crystal's structure and ground state.", "At its size, the gap in r²SCAN+rVV10 is typically 20 to 40% too narrow, by our tests, and can be under half the real one."]}, "run_times": {"this_property": ["Our DFT code, r²SCAN+rVV10 single point with band energies, 3 runs (5 atoms, 72 k-points): from 15 s (bands at 68 k-points) to 31 s (bands at 261 k-points) on 4 vCPUs (Intel Xeon), summing to 64 s.", "Our DFT code, r²SCAN+rVV10 single point with band energies, 2 runs (5 atoms, 72 k-points, bands at 320 k-points): 6 to 12 s each on 16 vCPUs (Intel Xeon).", "BoltzTraP2, band interpolation and Boltzmann transport (5 atoms, 3 bands, 535 irreducible k-points): 8 s on 4 vCPUs (AMD EPYC).", "Together these used 9.6 vCPU-minutes."]}}